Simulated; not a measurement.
{"formula": "HfNiZn5", "space_group": "P4/mmm", "property": "surface energy and work function", "of": {"face": "(0 0 1)", "termination": "half a plane of Ni, with 2 Zn at 1.27 Å beneath it as cut"}, "method": {"name": "r²SCAN on a slab", "program": "dft", "known_error": "In our r²SCAN tests, work functions were 0.2 eV too low on average and up to 0.7 (37 faces of 16 crystals), and five elements' mean surface energies within 21% of measurement; compounds' are untested."}, "notes": ["The slab has no spin, so any moment that Ni would take up at the face is left out.", "The surface stress is rough: in our test on one face of a metal, it went from 0.8 to 1.9 N/m with the mesh and the thickness.", "The cut leaves half of one plane on each side, and a face that ends in a whole plane can have very different values.", "The cut breaks 23.3 Ni–Zn (2.43 Å), 11.7 Zn–Zn (2.54 Å) and 5.8 Hf–Ni (3.12 Å) bonds per nm², for the two new faces together.", "The slab is bare and stoichiometric. A learned potential (PET-OMat) chose its cut and starting positions, from which r²SCAN relaxed it, with its middle held. A reconstruction may have been missed, and no other thickness was tried.", "The values leave out spin–orbit coupling."], "values": {"surface_energy_J_per_m2": 1.51, "work_function_eV": 3.97, "tensile_surface_stress_averaged_over_directions_N_per_m": 0.1, "outer_atoms_move_out_from_slab_middle_A": {"Ni": -0.54}}, "structure": {"cell": {"a": 4.141, "c": 6.248}, "sites": [["Hf", "1a", 0, 0, 0], ["Ni", "1b", 0, 0, 0.5], ["Zn", "1c", 0.5, 0.5, 0], ["Zn", "4i", 0, 0.5, 0.2968]], "relaxed_in": "r²SCAN", "starting_structure": "a calculated one from the Alexandria database", "slab": {"atoms": 42, "thickness_A": 18.7, "surface_cell": {"a": 5.86, "b": 5.86, "gamma": 90.0}}}, "ground_state": {"method": "r²SCAN", "program": "dft", "energy_above_hull_meV_per_atom": 37, "magnetic_order": "none"}, "notes_on_the_results": {"notes": ["Another cut of this face gives 1.54 J/m², as the mean of its two sides."]}, "run_times": {"this_property": ["The learned potential PET-OMat, first guess at the structure, which DFT may not use (7 atoms): 12 s on 4 vCPUs (Intel Xeon).", "The learned potential PET-OMat, screening and relaxations of candidate slabs, 3 runs (at most 112 atoms): from 58 s (1 face) to 6.4 min (13 faces) on 16 vCPUs (AMD EPYC), summing to 8.9 min.", "r²SCAN relaxation in a fixed cell, 4 runs (cell with vacuum): from 13 s (21 atoms, 81 k-points, 4 steps) to 36 s (35 atoms, 35 k-points, 5 steps) on 16 vCPUs (AMD EPYC), summing to 1.8 min.", "r²SCAN single point, 5 runs: from 11 s (14 atoms, 1,100 k-points) to 59 s (35 atoms, 70 k-points, cell with vacuum) on 16 vCPUs, summing to 2.8 min.", "r²SCAN single point, 3 runs (7 atoms): from 48 s (2,156 k-points) to 2.5 min (2,170 k-points) on 4 vCPUs (Intel Xeon), summing to 4.5 min.", "Together these used 3.9 vCPU-hours.", "These runs were for 4 cuts of its faces together."]}}